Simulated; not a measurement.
{"formula": "PrNi", "space_group": "Cmcm", "property": "relaxed structure and ground state", "method": {"name": "PBE0", "program": "our DFT code", "in_general": "The crystal is relaxed with density functional theory in our DFT code, a plane-wave PAW code, using PBE0, a hybrid functional with a quarter of exact exchange, with spin. DFT starts from a learned potential's guess (PET-MAD or PET-OMat) where that lies near the starting structure, and from the starting structure too where the guess goes far. A few collinear magnetic orders are tried wherever a moment survives, and the relaxation keeps the starting symmetry unless such an order lowers it. All this is at 0 K, for perfectly ordered crystals, without zero-point energy, spin–orbit coupling, a Hubbard U or long-range dispersion forces. Here r²SCAN relaxes each crystal first and searches its magnetic orders. PBE0 then relaxes it again on a coarser k-mesh, and its energy is corrected to the usual mesh by the change that r²SCAN shows between the two. In HSE06, where we tested it, that leaves an error of about 2 meV per atom in an insulator, and up to 20 in a metal. Where both functionals give a crystal no moments and a gap of over 0.15 eV, and r²SCAN shows that the coarser mesh displaces its structure, that is corrected in the same way.", "caveats": ["Elemental Ni's magnetic order and energy are in doubt, since its d orbitals have several states. In our tests in HSE06, a ferromagnet of lower symmetry lay 0.05 eV per atom below the cubic one that was compared.", "Holding 4f in the core can leave false steps in formation energy against La and Lu, which keep it in the valence. We haven't measured them in PBE0. A frozen 4f shell overstates the lanthanides' contraction. In our r²SCAN tests against measured cells, insulators' volumes were typically 2% too large with Pr or Nd and 1 to 2% too small with Dy to Tm, against 0.5% too large with Y, La or Lu.", "Our PAW files hold the 4f electrons of Pr in the core, as those of a trivalent ion, so its 4f moments and levels are left out unless a method treats that shell by name."]}, "notes": ["Pr is calculated as trivalent, with its 4f electrons held in the core, so their moment and levels are left out. Its PAW file is pslibrary's, regenerated by Quantum ESPRESSO 7.5's atomic code with an added f projector that was set by agreement with VASP.", "Holding 4f in the core can leave false steps in formation energy against La and Lu, which keep it in the valence. We haven't measured them in PBE0. A frozen 4f shell overstates the lanthanides' contraction. In our r²SCAN tests against measured cells, insulators' volumes were typically 2% too large with Pr or Nd and 1 to 2% too small with Dy to Tm, against 0.5% too large with Y, La or Lu.", "PBE0 began from r²SCAN's result, and ran on a coarser k-mesh. Its energy is corrected to the usual mesh by the change that r²SCAN shows between the two, which in a metal leaves it uncertain by 5 to 20 meV per atom.", "Elemental Ni's magnetic order and energy are in doubt, since its d orbitals have several states. In our tests in HSE06, a ferromagnet of lower symmetry lay 0.05 eV per atom below the cubic one that was compared."], "values": {"volume_Å3_per_atom": 22.35, "density_g_per_cm3": 7.42, "formation_energy_eV_per_atom": -0.275, "band_gap_eV": 0.0, "magnetic_order_without_4f_moments": "none"}, "structure": {"cell": {"a": 3.764, "b": 10.79, "c": 4.402}, "sites": [["Pr", "4c", 0, 0.1345, 0.25], ["Ni", "4c", 0, 0.4263, 0.25]], "relaxed_in": "PBE0", "starting_structure": "a measured one from the Crystallography Open Database", "before_relaxation": {"space_group": "Cmcm", "cell": {"a": 3.831, "b": 10.543, "c": 4.369}, "sites": [["Pr", "4c", 0, 0.1382, 0.25], ["Ni", "4c", 0, 0.4276, 0.25]]}}, "measured": ["Measured at an unlisted temperature: a = 3.831 Å, b = 10.543 Å and c = 4.369 Å (Physical Review B 68, 134452, 2003; COD 1534001). The relaxed volume is 1.3% larger. In the measured cell, the relaxed fractional coordinates put every atom within 0.04 Å of its measured place."], "notes_on_the_results": {"notes": ["Relaxed PrNi: space group Cmcm, 4 atoms in the primitive cell, 22.35 Å³ per atom, 7.42 g/cm³", "Neighbours: Pr has 7 Ni (2 at 2.93, 4 at 2.97 and 1 at 3.15 Å) and 8 Pr (2 at 3.64, 2 at 3.76 and 4 at 3.82 Å). Ni has 2 Ni at 2.72 Å and 7 Pr (2 at 2.93, 4 at 2.97 and 1 at 3.15 Å).", "Formation energy: −0.275 eV per atom, from double hcp Pr (space group P6_3/mmc) and fcc Ni (space group Fm-3m, antiferromagnetic in the lowest state that our search found in PBE0, unlike the real metal).", "Magnetism: no moments. Pr's 4f moment is left out, since its 4f electrons are held in the core. No lower state with moments came from a search in r²SCAN, or from a start with high spins in PBE0.", "r²SCAN had relaxed the crystal to 22.26 Å³ per atom.", "Band gap (PBE0): none, so it is a metal."]}, "run_times": {"this_calculation": ["Our DFT code, r²SCAN single point, 13 runs: from 4 s (4 atoms, 288 k-points) to 25 s (8 atoms, 192 k-points, spin-polarised, light settings) on 4 vCPUs (AMD EPYC), summing to 2.8 min.", "Our DFT code, r²SCAN relaxation (4 atoms, 480 k-points, 7 steps): 16 s on 4 vCPUs (AMD EPYC).", "Our DFT code, r²SCAN relaxation (4 atoms, 2,352 k-points, 7 steps): 21 s on 16 vCPUs (AMD EPYC).", "Our DFT code, PBE0 single point, 3 runs (4 atoms, 288 k-points): from 1.8 min to 3.4 min (spin-polarised) on 16 vCPUs, summing to 7.1 min.", "Our DFT code, PBE0 relaxation (4 atoms, 288 k-points, 8 steps): 19 min on 16 vCPUs (Intel Xeon).", "Together these used 7.3 vCPU-hours."]}}